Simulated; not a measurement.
{"formula": "As2S3", "space_group": "P2_1/c", "property": "point defect", "of": {"defect": "N on S's site", "site": ["S", "4e", 0.3865, 0.6222, 0.9007]}, "method": {"name": "r²SCAN+rVV10 supercell at one k-point, searched from several starting structures in PBEsol, corrected for its size, and set against HSE06's band edges", "program": "VASP 6.6.1, with our DFT code for the band edges and the permittivity, and pydefect 0.10.1 for the correction", "known_error": "Twenty-four acceptors' levels were 0.26 eV from measured ones on average, and mostly too deep, and localised holes were up to 0.8 eV too deep; formation energies were 0.5 eV off for Schottky and Frenkel pairs, nearly all in halides, and a like calculation of neutral oxygen vacancies was 0.8 eV off."}, "notes": ["N₂ is taken as no richer than at 1000 K and 1 bar, and all else is at 0 K.", "The remaining notes are on the crystal's structure and ground state.", "The gap in r²SCAN+rVV10 is typically 20 to 30% too narrow, by our tests."], "caution": "Some of these results are doubtful; see the notes after them.", "values": {"host_band_gap_eV": 2.72, "stable_charges": [1, 0, -1], "transition_levels": [{"charges": "+1/0", "above_valence_band_eV": null, "below_conduction_band_eV": null}, {"charges": "0/-1", "above_valence_band_eV": 0.8, "below_conduction_band_eV": 1.92, "kind": "hole localised at the defect"}], "formation_energy_with_fermi_level_at_valence_band_top_eV": {"+1": 2.59, "0": 3.03, "-1": 3.83}, "formation_energy_with_fermi_level_in_mid_gap_eV": 2.47, "growth_for_these_energies": {"favours_the_defect": "most", "chemical_potentials_from_elements_at_0_K_eV": {"N": -1.03, "S": -0.21}, "in_equilibrium_with": ["N₂ gas at 1000 K and 1 bar", "solid As₄S₄ from the Materials Project"]}, "unpaired_electrons": {"+1": 0, "0": 1, "-1": 0}, "capture_of_a_carrier": {"charge_before": 0, "captures": "electron", "zero_phonon_line_eV": 1.92, "relaxation_energy_eV": 0.46, "mean_phonon_energy_meV": 35, "huang_rhys_factor": 13.1, "classical_barrier_to_nonradiative_capture_eV": 1.15, "emission_peak_if_radiative_eV": 1.46, "emission_width_at_300_K_eV": 0.39}}, "structure": {"cell": {"a": 4.28, "b": 9.634, "c": 12.196, "beta": 110.07}, "sites": [["As", "4e", 0.0992, 0.3075, 0.2342], ["As", "4e", 0.3762, 0.179, 0.0129], ["S", "4e", 0.0569, 0.7061, 0.1224], ["S", "4e", 0.1672, 0.1028, 0.1517], ["S", "4e", 0.3865, 0.6222, 0.9007]], "relaxed_in": "r²SCAN+rVV10", "starting_structure": "a measured one from the Crystallography Open Database"}, "ground_state": {"method": "r²SCAN+rVV10", "program": "our DFT code", "energy_above_hull_meV_per_atom": 0, "magnetic_order": "none"}, "notes_on_the_results": {"notes": ["Charges from +1 to −1 were calculated, in a supercell of 60 atoms whose images lie 9.6 Å apart. There, at one mean-value k-point, away from Γ, VASP relaxed ten defect structures with PBEsol, and then, with r²SCAN+rVV10, the best at each charge that the defect held. A relaxation stops, often at its first step in the second functional, once it is predicted to gain under 4 meV more in the first or 8 meV in the second, and that gain is counted. One that runs out of steps may have up to 50 meV left. The size correction (after Kumagai and Oba) uses a static permittivity of 5.7 to 12.7 by axis. Of three sites it is on the one that is lowest at a charge of −1, by 0.14 and 0.54 eV in PBEsol. Its other charges were started only there, and on another site its levels may differ.", "Aligned by the mean electrostatic potential, HSE06's valence-band top lies 0.35 eV below r²SCAN+rVV10's, and its conduction-band bottom 0.29 eV above r²SCAN+rVV10's, whose gap is 2.09 eV with the supercell's settings. Unless it is said below, a deep level stays put while those edges move, so its depth changes by that edge's shift.", "The level (+1/0) isn't settled, since if the localised hole comes out too deep, it comes out too near the valence band. The crossing (+1/−1) doesn't depend on that, and lies 0.62 eV above the valence-band top. At the level (0/−1) the hole is localised on a single N (one with 2 As neighbours). Its energy is taken from the orbital that it empties, in the distorted cell with that orbital filled, since r²SCAN would spread it out, and moves with the valence-band top from r²SCAN to HSE06.", "At a charge of −1, it has 2 As at 1.76 to 1.79 Å, where S had 2 As at 2.26 Å, and lies 0.5 Å off the site. At a charge of +1, it has 3 As at 1.87 to 1.96 Å, where S had 2 As at 2.26 Å, and lies 1.2 Å off the site, and 2 As atoms have moved 0.7 Å off their sites. At a charge of 0 the defect has the localised hole. 45% of its orbital is on one N, with 30% in all on two S and 9% on one As nearby. The N's 2 bonds to As, of 1.76 to 1.79 Å, lengthen by 0.04 Å. The N moves 0.20 Å relative to those neighbours.", "At a charge of 0 the defect can capture an electron from the conduction-band bottom, which frees 1.92 eV. The atoms then move, by 3.1 amu^½ Å in mass-weighted distance, and give 0.46 eV to phonons, so the emission peaks at 1.46 eV. Of that relaxation, 0.07 eV is the correction for the cell's size, mostly for the ions' polarisation beyond it. The motion and its forces are only those within the cell. By the forces that set off that motion, the phonons' mean energy is 35 meV, and so the Huang–Rhys factor is 13. That makes the band 0.30 eV wide at half its height in the cold, and 0.39 eV at 300 K. The two states' parabolas cross 1.1 eV up, which is the classical barrier to capture without light. Any error in HSE06's gap passes into these energies. Stiff modes rule the phonons' mean energy, so the Huang–Rhys factor is a lower bound. In our tests in GaN, this method's emission peaks were 0.15 to 0.9 eV too low.", "At a charge of +1 at least one starting structure didn't settle, or rearranged the whole cell, and is left out.", "These numbers aren't settled, and are only for information. Counted from the valence-band top, the runs put the level (+1/0) at 0.44 eV.", "The charge 0 is stable by only 0.18 eV, which is within this method's error, so it may not be stable at all. Only the nearest neighbours are listed, so longer bonds may be left out. HSE06 often makes so wide a gap too narrow, by a few tenths of an eV or, in the widest, by over 2 eV, so levels may lie further from one edge or both than is given, and one just inside the true gap may be missed. The edges' error also passes into the formation energies of charged states, and of those with a shallow or localised carrier."]}, "run_times": {"this_property": ["Our DFT code, r²SCAN single point (20 atoms, 20 k-points): 9 s on 4 vCPUs (AMD EPYC).", "Our DFT code, r²SCAN single point (20 atoms, 84 k-points): 10 s on 16 vCPUs (AMD EPYC).", "Our DFT code, r²SCAN single point with band energies, 4 runs (20 atoms): from 6 s (20 k-points, bands at 37 k-points) to 14 s (20 k-points, bands at 72 k-points) on 16 vCPUs (AMD EPYC), summing to 38 s.", "Our DFT code, HSE06 single point with band energies (20 atoms, 24 k-points, bands at 1 k-point): 3.0 min on 16 vCPUs (AMD EPYC).", "Our DFT code, r²SCAN DFPT Γ-point phonons, permittivity and Born charges with their ground state (20 atoms, 45 k-points, 45-point k-mesh for the density and further k-points of its own for the field's response): 2.1 min on 16 vCPUs (AMD EPYC).", "pydefect, finite-size charge corrections, 16 runs: 2 to 7 s each on 4 vCPUs (AMD EPYC), summing to 55 s.", "Its runs, timed or not, include those on the perfect crystal, and any on an element, but not those behind its hull of competing phases."]}}